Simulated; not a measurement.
{"formula": "YScAs2", "space_group": "R-3m", "property": "plasma frequency and Fermi velocity", "method": {"name": "r²SCAN", "program": "The DFT code and BoltzTraP2 26.3.1", "known_error": "In our tests on 28 metals, its plasma frequencies missed the measured ones by 13% in the median and were mostly too high, most of all in the magnets Fe and FeSn, at 1.7 and 2.6 times the measured."}, "notes": ["BoltzTraP2 interpolated the bands from 266 irreducible k-points. The sums over the Fermi surface are at 300 K, without spin–orbit coupling. The plasma frequency is Drude's, unscreened. All electrons are taken to have one mean free path λ, which isn't calculated. Correlations that make electrons heavier are left out."], "values": {"plasma_frequency_eV": 2.21, "rms_fermi_velocity_1e5_m_per_s": 6.7, "resistivity_times_mean_free_path_1e-16_ohm_m2": 68.5, "lowest_plasma_frequency_eV": 2.21, "highest_plasma_frequency_eV": 2.23, "resistivity_times_mean_free_path_along_best_axis_1e-16_ohm_m2": 67.5, "resistivity_times_mean_free_path_along_worst_axis_1e-16_ohm_m2": 69.0}, "structure": {"cell": {"a": 3.999, "c": 19.553}, "sites": [["Y", "3a", 0, 0, 0], ["Sc", "3b", 0, 0, 0.5], ["As", "6c", 0, 0, 0.245]], "relaxed_in": "r²SCAN", "starting_structure": "a calculated one from the Alexandria database"}, "ground_state": {"method": "r²SCAN", "program": "dft", "energy_above_hull_meV_per_atom": 17, "magnetic_order": "none"}, "notes_on_the_results": {"notes": ["The plasma frequency is 2.21 eV in the ab plane and 2.23 along c, with a root mean square of 2.21. On their own k-mesh, these sums have 0.094 states per eV and atom at the Fermi level.", "The resistivity times λ is 69.0 × 10⁻¹⁶ Ω m² in the ab plane and 67.5 along c, with a harmonic mean of 68.5."]}, "run_times": {"this_property": ["r²SCAN single point with band energies, 3 runs (4 atoms, 500 k-points): from 6 s (bands at 98 k-points) to 14 s (bands at 320 k-points) on 4 vCPUs (AMD EPYC), summing to 32 s.", "BoltzTraP2, band interpolation and Boltzmann transport, 2 runs (4 atoms, 4 bands): 6 s (266 irreducible k-points) and 7 s (98 irreducible k-points) on 4 vCPUs (AMD EPYC).", "Together these used 3.0 vCPU-minutes."]}}